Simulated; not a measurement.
{"formula": "CoSn2", "space_group": "I4/mcm", "property": "surface energy and work function", "of": {"face": "(1 1 0)", "termination": "half a plane of Sn, with Sn at 1.49 Å beneath it as cut"}, "method": {"name": "r²SCAN on a slab", "program": "dft", "known_error": "In our r²SCAN tests on four faces of Fe and Ni, work functions were 0.25 to 1.0 eV too low, and Fe's mean surface energy matched measurement; other magnets' are untested."}, "notes": ["The slab was started in the crystal's magnetic order, and no other was tried at the face.", "The surface stress is rough: in our test on one face of a metal, it went from 0.8 to 1.9 N/m with the mesh and the thickness.", "The moments are sizes, for each element's outermost atoms, however deep those lie. Each is within a sphere whose radius is about 0.4 of its atom's shortest bond, so a change in that bond at the face changes the value by that alone.", "The cut leaves half of one plane on each side, and a face that ends in a whole plane can have very different values.", "The cut breaks 49.3 Sn–Sn (2.99 to 3.45 Å) and 16.4 Co–Sn (2.72 Å) bonds per nm², for the two new faces together.", "The slab is bare and stoichiometric. A learned potential (PET-OMat) chose its cut and starting positions, from which r²SCAN relaxed it. A reconstruction may have been missed, and no other thickness was tried.", "The values leave out spin–orbit coupling.", "The remaining notes are on the crystal's structure and ground state.", "A real form can lie above another if it is made at high pressure or temperature. DFT can also misrank two forms, as r²SCAN puts rutile above anatase, and hcp Co above bcc.", "r²SCAN puts the magnetic metals Cr, Fe and Co too low in energy beside many of their compounds, so one that has been made can seem unstable, most of all where that element is among its competing phases. r²SCAN puts grey tin, the reference for Sn, about 0.1 eV per atom too far below white tin, the metal (against the real difference in Mehl et al., arXiv:2010.07168). So a metal's formation energy can be about 0.1 eV too high for each Sn atom, as our fit to measured intermetallics also finds, with a wide scatter. That changes its energy above the hull only where elemental Sn is a competing phase.", "r²SCAN can give a metal moments that are too large, or that the real one lacks, and can choose the wrong order."], "caution": "Some of these results are doubtful; see the notes after them.", "structure": {"cell": {"a": 6.32, "c": 5.452}, "sites": [["Co", "4a", 0, 0, 0.25], ["Sn", "8h", 0.1671, 0.6671, 0]], "relaxed_in": "r²SCAN", "starting_structure": "a measured one from the Crystallography Open Database", "slab": {"atoms": 36, "thickness_A": 13.4, "surface_cell": {"a": 5.45, "b": 8.94, "gamma": 90.0}}}, "values": {"surface_energy_J_per_m2": 0.74, "work_function_eV": 4.62, "tensile_surface_stress_averaged_over_directions_N_per_m": 1.5, "outer_atoms_move_out_from_slab_middle_A": {"Sn": -0.1}, "moment_within_spheres_of_topmost_atoms_μB": {"Co": 1.23}, "their_moment_within_spheres_in_the_crystal_μB": {"Co": 0.59}}, "ground_state": {"method": "r²SCAN", "program": "dft", "energy_above_hull_meV_per_atom": 112, "magnetic_order": "antiferromagnetic"}, "notes_on_the_results": {"notes": ["Relaxing moves Sn atoms by up to 1.0 Å, so the values are of a face that has rearranged, and may no longer end as it was cut.", "Another cut of this face gives 0.74 J/m², as the mean of its two sides.", "The remaining notes are on the crystal's structure and ground state.", "Another structure of this formula, one built by analogy with a form of IrSn₂, in space group Fm-3m, lies 55 meV per atom below the crystal."]}, "run_times": {"this_property": ["The learned potential PET-OMat, first guess at the structure, which DFT may not use (12 atoms): 7 s on 4 vCPUs (Intel Xeon).", "The learned potential PET-OMat, screening and relaxations of candidate slabs, 3 runs (at most 96 atoms): from 36 s (1 face) to 1.7 min (13 faces) on 16 vCPUs, summing to 3.1 min.", "r²SCAN relaxation in a fixed cell, 3 runs (spin-polarised, cell with vacuum): from 8.2 min (36 atoms, 30 k-points, 6 steps) to 67 min (24 atoms, 42 k-points, 4 steps) on 16 vCPUs (AMD EPYC), summing to 90 min.", "r²SCAN relaxation in a fixed cell (36 atoms, 35 k-points, spin-polarised, cell with vacuum, 7 steps): 51 min on 32 vCPUs (AMD EPYC).", "r²SCAN single point, 7 runs (spin-polarised): from 30 s (12 atoms, 990 k-points) to 9.8 min (36 atoms, 70 k-points, cell with vacuum) on 16 vCPUs, summing to 37 min.", "r²SCAN relaxation in a fixed cell, with its SCF unconverged, 2 runs (spin-polarised, cell with vacuum): 8.7 min (24 atoms, 42 k-points) and 9.1 min (36 atoms, 35 k-points, 3 steps) on 16 vCPUs (AMD EPYC).", "Together these used 67 vCPU-hours.", "These runs were for 4 cuts of its faces together."]}}